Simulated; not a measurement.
{"formula": "Si2ON2", "space_group": "Cmc2_1", "property": "point defect", "of": {"defect": "interstitial Cr"}, "method": {"name": "HSE06 supercell at one k-point, with the atoms relaxed from where r²SCAN left them after a search in PBEsol, and corrected for its size, with r²SCAN's changes of energy in a larger supercell of 160 atoms", "program": "VASP 6.6.1, with our DFT code for the band gap and the permittivities, and pydefect 0.10.1 for the correction", "known_error": "Twelve levels of V to Ni in five semiconductors, none an oxide or halide, lay 0.2 eV too near the valence band on average and up to 0.75; those tests had no larger supercell and no relaxation in the hybrid. This method failed a later check on impurities of many sorts, though it would have passed without the cases in Ge. It missed 11 of 52 measured levels, and we allowed at most a fifth. With each missed one put at a band edge, it was off by 17% of the gap on average, and a guess of mid-gap by 24%. That leaves out 54 more, which it hadn't settled or hadn't been run for. Of the 33 in hosts other than Ge it missed 2, and was off by 9%, against that guess's 24%."}, "notes": ["Charges from +4 to −4 were calculated, in a supercell of 80 atoms whose images lie 10.5 Å apart. There, at one mean-value k-point, away from Γ, VASP relaxed 74 defect structures with PBEsol, and then, with r²SCAN, the best at each charge that the defect held. A relaxation stops, often at its first step in the second functional, once it is predicted to gain under 4 meV more in the first or 8 meV in the second, and that gain is counted. One that runs out of steps may have up to 50 meV left. The size correction (after Kumagai and Oba) uses a static permittivity of 5.3 to 6.4 by axis.", "Only its likeliest places were calculated, so a lower one may have been missed. Only the nearest neighbours are listed, so longer bonds may be left out.", "The remaining notes are on the crystal's structure and ground state.", "The gap in r²SCAN is typically 20 to 30% too narrow, by our tests."], "caution": "Some of these results are doubtful; see the notes after them.", "values": {"host_band_gap_eV": 6.59, "stable_charges": [2, 1, -1, -2, -3], "further_charges_may_be_stable": true, "transition_levels": [{"charges": "+2/+1", "above_valence_band_eV": 2.11, "below_conduction_band_eV": 4.47}, {"charges": "+1/-1", "above_valence_band_eV": 5.17, "below_conduction_band_eV": 1.42}, {"charges": "-1/-2", "above_valence_band_eV": 6.22, "below_conduction_band_eV": 0.36}, {"charges": "-2/-3", "above_valence_band_eV": 6.3, "below_conduction_band_eV": 0.29}], "capture_of_a_carrier": {"charge_before": 2, "captures": "electron", "zero_phonon_line_eV": 4.47, "relaxation_energy_eV": 1.48, "mean_phonon_energy_meV": 64, "huang_rhys_factor": 23.2, "classical_barrier_to_nonradiative_capture_eV": 1.52, "emission_peak_if_radiative_eV": 3.0, "emission_width_at_300_K_eV": 0.79}}, "structure": {"cell": {"a": 8.885, "b": 5.501, "c": 4.856}, "sites": [["Si", "8b", 0.1768, 0.1506, 0], ["O", "4a", 0, 0.2108, 0.0513], ["N", "8b", 0.2183, 0.1241, 0.6552]], "relaxed_in": "r²SCAN", "starting_structure": "a measured one from the Crystallography Open Database"}, "ground_state": {"method": "r²SCAN", "program": "our DFT code", "energy_above_hull_meV_per_atom": 0, "magnetic_order": "none"}, "notes_on_the_results": {"notes": ["VASP then relaxed the perfect cell and ten of the defect's structures in HSE06, on the same lattice. The perfect cell's atoms moved by up to 0.03 Å, which gained 0.02 eV, and the defect's structures were given the same moves beforehand. The valence-band top is the perfect cell's highest level, moved by r²SCAN's step from its k-point to the true top. The gap of 6.59 eV is HSE06's by our DFT code on r²SCAN's structure, less the 0.02 eV by which relaxing narrowed it at the cell's k-point.", "With r²SCAN, VASP also relaxed the states that are stable or nearly so in a larger supercell, of 160 atoms whose images lie 13.2 Å apart, and corrected them likewise. That changed their energies by −0.02 eV at +3, 0.00 eV at +2, −0.01 eV at +1, 0.00 eV at 0, +0.04 eV at −1, −0.07 eV at −2 and +0.12 eV at −3. HSE06 wasn't run in that cell, and its energies at those charges are given the same changes. A still larger cell might move a level by up to as much again, either way.", "As the Fermi level rises through the gap, the defect's charge goes from +2 to +1, then −1, then −2, then −3. (+2/+1) lies 2.11 eV above the valence-band top and 4.47 eV below the conduction-band bottom. (+1/−1) lies 5.17 eV above the valence-band top and 1.42 eV below the conduction-band bottom. It takes more than one electron at once (negative U), and there the charge 0 lies 0.37 eV higher. (−1/−2) lies 6.22 eV above the valence-band top and 0.36 eV below the conduction-band bottom. (−2/−3) lies 6.30 eV above the valence-band top and 0.29 eV below the conduction-band bottom.", "Counting from the valence-band top, the study from r²SCAN's energies, in HSE06's gap of 6.61 eV on r²SCAN's structure, has (+2/+1) at 2.14 eV; (+1/−1) at 5.12 eV; (−1/−2) at 5.88 eV; (−2/−3) at 6.09 eV.", "At a charge of +2, with four unpaired electrons and 97% of the atoms' spin on one Cr, it has 3 O at 2.10 to 2.52 Å and 2 N at 2.20 Å. At a charge of +1, with five unpaired electrons and 97% of the atoms' spin on one Cr, it has 2 O at 2.26 to 2.38 Å and 2 N at 2.41 Å. At a charge of −1, with five unpaired electrons and 96% of the atoms' spin on one Cr, it has 1 O at 2.29 Å, 2 N at 2.34 Å and 2 Si at 2.56 Å, and one O atom has moved 1.2 Å away from it. At a charge of −2, with two unpaired electrons and 86% of the atoms' spin on one Cr, it has 2 N at 2.00 Å and 2 Si at 2.21 Å, and one O atom has moved 1.5 Å away from it. At a charge of −3, with one unpaired electron and 86% of the atoms' spin on one Cr, it has 2 N at 2.10 Å and 4 Si at 2.27 to 2.41 Å, and 2 O atoms have moved 1.0 to 1.1 Å away from it.", "In HSE06 some of the charge is in a band at a charge of +4, so that state is left out.", "At a charge of +4 the run of a structure that isn't among the stable ones in r²SCAN didn't finish soundly, and is left out.", "The defect's own relaxation in HSE06 gained 0.02 eV at +3, 0.01 eV at +2, 0.01 eV at +1, 0.01 eV at 0, 0.01 eV at −1, 0.03 eV at −2, 0.02 eV at −3 and 0.02 eV at −4.", "At a charge of +2 the defect can capture an electron from the conduction-band bottom, which frees 4.47 eV. The atoms then move, by 3.7 amu^½ Å in mass-weighted distance, and give 1.48 eV to phonons, so the emission peaks at 3.00 eV. Of that relaxation, 0.29 eV is the correction for the cell's size, mostly for the ions' polarisation beyond it. The motion and its forces are only those within the cell. By the forces that set off that motion, the phonons' mean energy is 64 meV, and so the Huang–Rhys factor is 23. That makes the band 0.72 eV wide at half its height in the cold, and 0.79 eV at 300 K. The two states' parabolas cross 1.5 eV up, which is the classical barrier to capture without light. Any error in HSE06's gap passes into these energies. Stiff modes rule the phonons' mean energy, so the Huang–Rhys factor is a lower bound. This isn't the light of a transition within Cr's own d or f shells, which wasn't calculated. In our one test, HSE06 put the emission of C in GaN 0.6 eV too low.", "At a charge of +4 at least one starting structure didn't settle, or rearranged the whole cell, and is left out. Where Cr has a partly filled d or f shell, its levels are less sure, since its starting structures and spins come from semilocal functionals, and a hybrid too can misplace such a shell. That near the conduction-band bottom, and at so high a charge, (−2/−3) may not lie in the gap at all, given the error of the correction for the cell's size.", "In r²SCAN another spin lay about as low at a charge of −1 and −3. The hybrid may not have been run with that spin, so such a charge may be more stable than it seems here.", "The charge −2 is stable by only 0.04 eV, which is within this method's error, so it may not be stable at all. HSE06 often makes so wide a gap too narrow, by a few tenths of an eV or, in the widest, by over 2 eV, so levels may lie further from one edge or both than is given, and one just inside the true gap may be missed.", "The functionals r²SCAN and HSE06 agree that this defect can turn positive (a donor level) or negative (an acceptor level), and that it is stable at a charge of +2, +1, −1, −2 and −3. A level counts here however deep it is, and needn't dope the crystal. Further charges may be stable in HSE06. Of the levels that can be compared, (−1/−2) differs most: r²SCAN and HSE06 put it 89% and 94% of the way up their gaps, and differ by 5% of the gap. These results aren't independent: the hybrid starts from r²SCAN's structures and spins and tries no other charge, and r²SCAN takes HSE06's band edges. The defect wasn't calculated in DD-RSH-CAM."]}, "run_times": {"this_property": ["Our DFT code, r²SCAN single point (10 atoms, 72 k-points): 4 s on 4 vCPUs (AMD EPYC).", "Our DFT code, HSE06 single point with band energies (10 atoms, 60 k-points, bands at 2 k-points): 28 s on 16 vCPUs (AMD EPYC).", "Our DFT code, r²SCAN single point with band energies (10 atoms, 180 k-points, bands at 4 k-points): 5 s on 4 vCPUs (AMD EPYC).", "Our DFT code, r²SCAN DFPT Γ-point phonons, permittivity and Born charges with their ground state (10 atoms, 72 k-points, further k-points of its own for the field's response): 14 s on 16 vCPUs (AMD EPYC).", "pydefect, finite-size charge corrections, 94 runs: 1 to 3 s each on 4 vCPUs, summing to 3.2 min.", "Its runs, timed or not, include those on the perfect crystal, and the semilocal search for the defect's structures."]}}